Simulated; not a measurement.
{"property": "capture of carriers at a defect's level", "host": "wurtzite ZnO", "formula": "ZnO", "space_group": "P6_3mc", "defect": "P on a site of O", "symbol": "P_O", "level": "(+7/+6)", "series": ["Capture at the levels of P_O in wurtzite ZnO", "Capture at the (+7/+6) level of P_O in wurtzite ZnO, alone and with a neighbouring defect", "Capture at the (+7/+6) level of defects on a site of O in wurtzite ZnO", "Capture at the (+7/+6) level of P on an anion's site, in several hosts"], "method": "Every value is calculated by DFT, and not measured, in our plane-wave PAW DFT code. Each is under its method's name: the screened hybrid HSE06; DD-r²SCAN, which is r²SCAN with a share of 1/ε∞ = 0.229 of unscreened exact exchange; the middle-range hybrid HISS; or plain r²SCAN, whose gap is too narrow. The cell has 140 sites, on r²SCAN's lattice, with one mean-value k-point and smooth cutoffs centred on 510 eV (HSE06 and HISS) and 540 eV (DD-r²SCAN and r²SCAN). Each charge's start came from a search of many sites, shapes and spins in r²SCAN and HSE06. HSE06 relaxed those starts. To find two states that a downhill path joins, one charge's structure is then given the other charge and relaxed. Each method relaxed both states at those spins, and followed each along the line through the minima, with closed shells kept unpolarised. Lower electronic states were searched for at both minima's structures, and not at the other points. The points take a looser SCF tolerance than the default, which moved a test's energy by under 0.2 meV. Where the carrier leaves its orbital on the defect, the difference of the two curves is extended as a straight line. Levels have Kumagai and Oba's correction (Phys. Rev. B 89, 195205), and count from that method's own band edges. The ions beyond the cell are added, as a second vibration that a point charge displaces, to the relaxation energies, Huang–Rhys factors, light, barriers and cross-sections. Cross-sections follow Alkauskas, Yan and Van de Walle (Phys. Rev. B 90, 075202), on each method's anharmonic curves. All take HSE06's electron–phonon coupling with the bands within 26 meV of the edge, uncorrected for the cell's charge, and a point charge's Sommerfeld factor at HSE06's harmonic mean mass. That analysis is by our own code. There is no spin–orbit coupling, dispersion term, vibrational entropy or narrowing of the gap by vibrations.", "lab_check": {"result": "This kind missed most of the marks that were set before it was compared with measurements. Only its levels passed. The figures are HSE06's, mostly for Si, Ge and GaN, and no gate oxide or silicon nitride was checked.", "levels": "Passed in HSE06 and DD-r²SCAN, and missed in the other two. 55 of 57 were found, and missed by 0.13 eV on average (10% of the gap), and by up to 0.67. DD-r²SCAN's missed by 0.13, HISS's by 0.18 and r²SCAN's by 0.28. Differences within a host missed by 0.14 eV, which is 90% of their mean size, though those over 0.2 eV had the right sign in 93% of pairs. The only three in oxides (Ga₂O₃ and ZnO) were all about 0.4 eV too shallow (34 to 71% of their depth). HSE06's gaps of GaN and AlN are 8% too narrow, and the other hybrids' 5 to 16% too wide. Oxides' gaps may be further off.", "relaxation_energies": "Missed. 20 were too large by 0.17 eV on average (53% of the measured mean), as an offset and not a factor, and the other hybrids' were larger still. In GaN about 0.07 eV of that comes from how the measured ones are defined. Changes within a host were good to 28%, and those over 0.1 eV had the right sign in 96% of pairs. Ten phonon energies were 37% too low, largely as they leave out the ions beyond the cell.", "light": "Missed. All 16 energies were too low, by 0.45 eV on average (17%; DD-r²SCAN's missed by 12% and HISS's by 11%) and by up to 1.3 in ZnO, though changes over 0.2 eV within a host all had the right sign. Ten widths in GaN were within 11% on average, but their order was unreliable.", "cross_sections": "Missed badly. 30 of 44 got a value. The 16 that release under three times their relaxation energy were off by a median factor of 10, and by up to 10⁵. The other 14 were off by a median factor of about 6,000, and by up to 10¹⁰ or more, nearly all too low, as were all 7 at attractive centres.", "barriers": "Missed. The cross-sections' own had a value for only 11, which missed by 0.02 eV on average, or as much as their size. Of the 16 classical barriers on the curves, 8 were under 0.1 eV, and the rest were 0.12 to 2.3 eV. So a high barrier or a small cross-section here doesn't show that the real capture is slow."}, "known_error": "A random sample, of 69 levels of 25 defects, was repeated in HSE06 in a cell about twice as large, at one k-point. In gaps over 2 eV the levels moved by 0.3% of the gap on average, the relaxation energies by 1.5% of their mean and the barriers by 5% of theirs. In narrower gaps those were 1.3%, 7% and 27%, the last mostly in a few cases. Cross-sections typically moved under twofold, but at worst by over 10⁵ (in Ge). By the later, fuller set of those repeats, about one in nine distances between the minima, and one in seven Huang–Rhys factors, moved by 10% or more. Searching 26 crossings in all coordinates changed their barriers by about 20% of their mean, and lowered 5 by over 0.1 eV. In a small cell, VASP's HSE06 repeated 172 sums of the two relaxation energies to 0.3% of their mean in the wider gaps, and to 0.5% in the narrower. In one more it ended in another electronic state, and was 55% higher. A barrier that rests on an extended curve is rough. Searching 47 defects again, with three times the random moves, found a state that was over 0.1 eV lower at 5 of their 154 stable charges (3%), all in oxides.", "definitions": "Q is the mass-weighted distance along the straight line from the higher charge's minimum (x = 0) to the lower's (x = 1). A charge's relaxation energy is its energy at the other's structure above its own minimum. Its phonon energy is from the cell's curvature along Q about that minimum, and its Huang–Rhys factor counts the phonons in its relaxation. A barrier on the curves is the least classical energy at which the two states meet, with the carrier at its band's edge. Tunnelling or a crossing off the line can make a real activation energy far lower, and a repulsive centre's field adds to it. Marcus's is (released − λ)²/4λ, for the mean relaxation energy λ, where the two are within twofold. A capture is inverted if it releases more than the final charge's relaxation energy. Light's energies are vertical ones, between the level and that band's edge. They're given where they lie in the gap and both charges keep the carrier on the defect, and don't show that it glows. A width is at half height, for a Gaussian. It takes one vibration along the line for all those in the cell, and so is narrower than they would give wherever soft and stiff ones both take part. A cross-section is for direct capture by many phonons alone, into one final structure, and is the coefficient over √(3kT/m), with the density-of-states mass. It leaves out capture through excited or hydrogen-like states, other vibrations, Auger capture and light, so a real one can be far larger. The carrier is taken to be in its band, though many oxides trap holes by themselves. A host's atom between the sites, with an empty site beside it, has sometimes just swung aside by about 1 Å, with its bonds whole. A small v is a vacancy.", "notes_with_values_in_HSE06_unless_they_name_another_method": ["Some of these results are doubtful; see the notes after them."], "band_gap_eV": {"HSE06": 2.54, "DD-r²SCAN": 3.35, "HISS": 3.46, "r²SCAN": 1.26}, "level_above_valence_band_eV": {"HSE06": 0.25, "DD-r²SCAN": 0.86, "HISS": 1.05, "r²SCAN": -0.62}, "distance_between_the_minima_u½Å": {"HSE06": 9.52, "DD-r²SCAN": 9.99, "HISS": 9.65, "r²SCAN": 9.27}, "longest_move_of_an_atom_Å": {"HSE06": 0.76, "DD-r²SCAN": 0.8, "HISS": 0.82, "r²SCAN": 0.75}, "part_of_each_relaxation_energy_from_ions_beyond_the_cell_eV": 0.21, "states": [{"charge": 7, "net_spin_μB": 0, "structure_in_HSE06": "One P lies between the sites, with 4 O at 1.54 to 1.58 Å and 1 Zn at 2.71 Å. One Zn lies between the sites, with 5 O at 1.89 to 2.26 Å, 2 Zn at 2.55 to 2.68 Å and 1 P at 2.71 Å. A 4-fold site of O is empty, 4.48 Å from the P and 2.25 Å from the Zn. A 4-fold site of Zn is empty, 1.07 Å from the P and 1.95 Å from the Zn. The two empty sites are 3.79 Å apart. Those two atoms are 2.71 Å apart. Of the host's other atoms, these have drawn together: Zn–O from 3.23 to 2.08 Å, Zn–Zn from 3.21 to 2.67 Å and O–Zn from 3.23 to 1.99 Å. Of the host's other atoms, these have drawn apart: Zn–O from 1.98 to 2.93 Å, O–Zn from 1.98 to 3.15 Å, O–Zn from 1.97 to 2.80 Å and Zn–O from 1.98 to 3.22 Å.", "relaxation_energy_eV": {"HSE06": 1.31, "DD-r²SCAN": 1.38, "HISS": 1.5, "r²SCAN": 1.1}, "phonon_energy_meV": {"HSE06": 16, "DD-r²SCAN": 16, "HISS": 18, "r²SCAN": 16}, "Huang_Rhys_factor": {"HSE06": 71.0, "DD-r²SCAN": 75.0, "HISS": 76.0, "r²SCAN": 57.0}}, {"charge": 6, "net_spin_μB": 1, "structure_in_HSE06": "One P lies between the sites, with 4 O at 1.53 to 1.59 Å. One Zn lies between the sites, with 3 O at 1.93 to 2.17 Å and 5 Zn at 2.56 to 2.73 Å. A 4-fold site of O is empty, 4.42 Å from the P and 1.78 Å from the Zn. A 4-fold site of Zn is empty, 1.02 Å from the P and 2.20 Å from the Zn. The two empty sites are 3.79 Å apart. Those two atoms are 2.90 Å apart. Of the host's other atoms, these have drawn together: Zn–O from 3.23 to 2.14 Å and O–Zn from 3.23 to 2.15 Å. Of the host's other atoms, these have drawn apart: Zn–O from 1.98 to 2.75 Å, Zn–O from 1.98 to 2.93 Å and O–Zn from 1.98 to 3.20 Å.", "relaxation_is_a_rough_one_from_an_extended_curve_in": "HSE06, DD-r²SCAN, HISS and r²SCAN", "relaxation_energy_eV": {"HSE06": 1.2, "DD-r²SCAN": 1.18, "HISS": 1.29, "r²SCAN": 1.03}, "phonon_energy_meV": {"HSE06": 22, "DD-r²SCAN": 23, "HISS": 23, "r²SCAN": 22}, "Huang_Rhys_factor": {"HSE06": 48.0, "DD-r²SCAN": 46.0, "HISS": 49.0, "r²SCAN": 41.0}}], "electron_capture": {"reaction": "P_O(+7) + e⁻ → P_O(+6)", "centre": "attractive", "energy_released_eV": {"HSE06": 2.29, "DD-r²SCAN": 2.49, "HISS": 2.41, "r²SCAN": 1.87}, "barrier_rests_on_an_extended_curve_in": "HSE06, DD-r²SCAN, HISS and r²SCAN", "barrier_on_the_curves_eV": {"DD-r²SCAN": "0.6 to 1.0, by where the extension begins", "HISS": "0.4 to 0.7, by where the extension begins"}, "Marcus's_barrier_eV": {"HSE06": 0.22, "DD-r²SCAN": 0.29, "HISS": 0.18, "r²SCAN": 0.15}, "doubts_on_the_cross_section": "An attractive centre often captures much faster through its hydrogen-like states.", "direct_multiphonon_cross_section_at_300_K_cm²": {"HSE06": 7.5e-17, "r²SCAN": 4e-15}, "in_HSE06": {"coupling_eV_per_u½Å": 0.076, "coupling_taken_at": "P_O(+6)", "Sommerfeld_factor_at_300_K": 62.0, "coefficient_at_300_K_cm³_per_s": 1.8e-09, "cross_section_cm²": {"150 K": 1.4e-17, "450 K": 4.3e-16}, "its_activation_energy_near_300_K_eV": 0.1}}, "hole_capture": {"reaction": "P_O(+6) + h⁺ → P_O(+7)", "centre": "repulsive", "energy_released_eV": {"HSE06": 0.25, "DD-r²SCAN": 0.86, "HISS": 1.05, "r²SCAN": -0.62}, "barrier_rests_on_an_extended_curve_in": "r²SCAN", "barrier_on_the_curves_eV": {"HISS": 0.09}, "Marcus's_barrier_eV": {"HSE06": 0.2, "DD-r²SCAN": 0.03, "HISS": 0.02, "r²SCAN": 0.66}, "doubts_on_the_cross_section": "In DD-r²SCAN and HISS the curves cross close to the minimum at which the coupling was taken, where a coupling that is linear in the move vanishes, so the cross-section may be off tenfold or more, mostly by being too small. A point charge overstates the repulsion of so heavy or weakly screened a carrier.", "direct_multiphonon_cross_section_at_300_K_cm²": {"HSE06": "under 1e-24", "DD-r²SCAN": "under 1e-24", "HISS": "under 1e-24", "r²SCAN": "under 1e-24"}, "in_HSE06": {"coupling_eV_per_u½Å": 0.0032, "coupling_taken_at": "P_O(+6)", "Sommerfeld_factor_at_300_K": 3.8e-13}}, "agreement_between_methods": {"the_level_lies": {"in the gap's lower half": "HSE06, DD-r²SCAN and HISS", "outside the gap": "r²SCAN"}, "the_lower_barrier_on_the_curves_is": {"the hole's": "HSE06", "the electron's": "r²SCAN"}, "the_electron's_capture_is": {"inverted": "HSE06, DD-r²SCAN, HISS and r²SCAN"}, "the_hole's_capture_is": {"not inverted": "HSE06, DD-r²SCAN, HISS and r²SCAN"}, "range_of_λ_among_the_hybrids_as_percent_of_its_mean": 11}, "atoms_in_HSE06": {"orbital_that_takes_the_carrier": "By Löwdin's projections at x = 0.43 and one k-point, which can make like atoms differ, it has 24% on Zn1 (mostly s), 9% on Zn3 (mostly s), 8% on Zn4 (mostly s), 7% on Zn2 (mostly s) and 5% on O5 (mostly p), and 11% on the half of the atoms that is furthest from the defect.", "bonds_and_near_distances_that_change_most_Å_from_+7_to_+6": ["Zn6–O6 3.221 → 2.056", "O6–Zn1 1.984 → 2.770", "O1–Zn5 2.805 → 2.243", "O1–Zn1 2.231 → 2.687", "O8–Zn7 2.566 → 2.202", "Zn4–Zn1 2.924 → 2.563"], "columns": "atom | place at x = 0, in Å from the defect's middle | move to x = 1, in Å | moments at x = 0 and 1, in μB | Bader charges likewise", "nearest_atoms": ["P1 | 1.21 0.30 -1.53 | -0.05 -0.17 0.04 | 0.00 0.00 | 3.85 3.85", "Zn1 | -0.28 -0.70 0.49 | -0.28 0.30 0.28 | 0.00 0.30 | 1.30 0.86", "O1 | 1.21 -1.18 -1.09 | -0.03 -0.16 0.05 | 0.00 0.00 | -1.53 -1.53", "O2 | 2.50 1.05 -1.18 | -0.06 -0.13 0.02 | 0.00 0.00 | -1.52 -1.52", "O3 | -0.08 0.98 -1.01 | -0.05 -0.15 0.04 | 0.00 0.03 | -1.52 -1.51", "O4 | 1.15 0.26 -3.11 | -0.05 -0.11 0.03 | 0.00 0.00 | -1.50 -1.50", "O5 | 0.94 0.09 1.69 | 0.08 0.07 0.03 | 0.00 0.06 | -1.26 -1.27", "O6 | -1.85 -1.42 -0.49 | -0.17 -0.29 -0.69 | 0.00 0.04 | -1.27 -1.28", "O7 | -0.38 -2.58 1.47 | -0.04 0.16 -0.11 | 0.00 0.07 | -1.28 -1.27", "Zn2 | -4.01 1.36 2.24 | 0.12 -0.08 -0.05 | 0.00 0.06 | 1.27 1.25", "Zn3 | -2.05 -2.14 2.34 | -0.06 0.24 -0.08 | 0.00 0.11 | 1.27 1.18", "Zn4 | -0.14 1.44 2.48 | -0.05 0.01 0.03 | 0.00 0.07 | 1.26 1.20", "Zn5 | -0.81 -3.01 -0.45 | 0.30 0.26 -0.16 | 0.00 0.00 | 1.28 1.32", "O8 | -2.08 0.19 -3.44 | -0.02 -0.02 -0.09 | 0.00 0.00 | -1.29 -1.31", "Zn6 | -2.15 -1.72 -3.69 | 0.02 -0.11 0.46 | 0.00 0.00 | 1.30 1.32", "Zn7 | -2.16 0.21 -6.00 | -0.04 -0.08 0.28 | 0.00 0.00 | 1.30 1.31"]}, "curves_in_HSE06": {"columns": "x | Q in u½Å | the cell's energy in eV above its own minimum, of P_O(+7) | of P_O(+6). Brackets mark a point that the curve leaves out, as one charge's electrons are changing their state there or before it, and a dash one that wasn't obtained.", "points": ["-0.84 | -7.98 | 2.554 | (3.254)", "-0.61 | -5.82 | 1.385 | (2.113)", "-0.41 | -3.94 | 0.616 | (1.354)", "-0.24 | -2.30 | 0.198 | (0.928)", "0.00 | 0.00 | 0.000 | (0.671)", "0.14 | 1.36 | 0.052 | (0.622)", "0.29 | 2.72 | 0.182 | (0.571)", "0.43 | 4.08 | 0.349 | 0.483", "0.57 | 5.44 | 0.526 | 0.357", "0.71 | 6.80 | 0.697 | 0.209", "0.86 | 8.16 | 0.872 | 0.069", "1.00 | 9.52 | 1.099 | 0.000", "1.22 | 11.61 | 1.846 | 0.354", "1.27 | 12.13 | 2.200 | 0.625", "1.37 | 13.07 | 3.180 | 1.468", "1.46 | 13.85 | 4.498 | 2.691"]}, "host_crystal": {"primitive_cell_Å": ["3.2354 0.0000 0.0000", "-1.6177 2.8020 0.0000", "0.0000 0.0000 5.2115"], "supercell_matrix": [[2, 4, -1], [1, -3, -1], [-4, -3, -1]], "nearest_image_Å": 12.4, "means_over_directions_in_r²SCAN": {"optical_permittivity": 4.36, "static_permittivity": 9.08, "mean_longitudinal_optical_phonon_meV": 70}, "masses_of_one_band_and_valley_in_HSE06": {"electron": {"density_of_states": 0.25, "harmonic_mean": 0.25}, "hole": {"density_of_states": 1.7, "harmonic_mean": 0.7}}}, "notes_on_the_results": {"notes_with_values_in_HSE06_unless_they_name_another_method": ["In P_O(+7), P has left its site.", "The search for starts, in HSE06 or r²SCAN, met a state well under its own lowest P_O(+7), at this charge or another, in which the host had rearranged further or another defect had formed. That state wasn't taken as a start.", "In P_O(+6), P has left its site.", "The search for starts, in HSE06 or r²SCAN, met a state well under its own lowest P_O(+6), at this charge or another, in which the host had rearranged further or another defect had formed. That state wasn't taken as a start.", "In HSE06, DD-r²SCAN, HISS and r²SCAN the charge correction of P_O(+7) is large or fits poorly, so the level is less sure.", "In HSE06, DD-r²SCAN, HISS and r²SCAN the charge correction of P_O(+6) is large or fits poorly, so the level is less sure.", "In HSE06, DD-r²SCAN, HISS and r²SCAN an atom moves by over 0.6 Å, so one straight vibration describes the change only roughly.", "In r²SCAN the level lies outside the gap, so one of the two charges would give up its carrier to a band."]}, "run_times": ["HSE06 relaxation and search for lower electronic states in our DFT code, 3 runs (140 atoms): 21 to 35 s each on one H100.", "HSE06 in our DFT code: both charges' relaxations, the points of both curves, and the searches for lower electronic states (140 atoms): 180 s on one H100.", "HSE06 relaxation of the perfect supercell, and band edges in the primitive cell, in our DFT code (140 atoms): 13 s on one H200.", "HSE06 electron–phonon couplings with the band edges in our DFT code (140 atoms): 84 s on one H100.", "DD-r²SCAN in our DFT code: both charges' relaxations, the points of both curves, and the searches for lower electronic states (140 atoms): 228 s on one H100.", "DD-r²SCAN relaxation of the perfect supercell, and band edges in the primitive cell, in our DFT code (140 atoms): 17 s on one H200.", "HISS in our DFT code: both charges' relaxations, the points of both curves, and the searches for lower electronic states (140 atoms): 215 s on one H100.", "HISS relaxation of the perfect supercell, and band edges in the primitive cell, in our DFT code (140 atoms): 26 s on one H200.", "r²SCAN in our DFT code: both charges' relaxations, the points of both curves, and the searches for lower electronic states (140 atoms): 779 s on 32 vCPUs (AMD EPYC 9755).", "r²SCAN relaxation of the perfect supercell, and band edges in the primitive cell, in our DFT code (140 atoms): 12 s on 32 vCPUs (AMD EPYC)."]}